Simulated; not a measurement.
{"formula": "Sr2Rh3PdAs4", "space_group": "P-4m2", "property": "orbital make-up of the electronic states", "method": {"name": "r²SCAN, with Löwdin's projections of the states", "program": "our DFT code", "known_error": "In our tests on 61 crystals, our DFT code and VASP agreed within 0.05 eV on a centre and 1 point on a share nine times in ten, but another choice of orbitals often changes a share by 10 to 60% of itself, and typically moves a centre by 0.1 eV, or by 0.3 for an early metal's d and 0.7 for a metal's p."}, "notes": ["Our DFT code projects the states on free atoms' orbitals, made orthogonal by Löwdin's method, and our own script averages over energy, so counts and shares are approximate.", "A shell's centre is the mean energy of the middle 80% of its filled states, over all its element's atoms, and its marks are the means around their 10% and 90% points. Its count includes its share of the bonds, so a formally empty shell has one too.", "Energies are from the Fermi level, and states are counted down to −12 eV, or −17 for As 4s and As 4p. A shell may have gaps between its marks, so its centre is a mean and needn't be a level. Weight in a distant band can pull a mark far out, and the centre too.", "Densities of states are of both spins, and are converged to about 5%, except beside narrow peaks and in dips. Those at the Fermi level are averaged over about 0.1 eV, so beside a steep edge they take in its tail.", "The rest of the states lies in shells that aren't named, such as most elements' outer s, or in no orbital, as between the atoms. Most metals' empty p shells aren't projected on, so their neighbours' counts and shares take in part of that weight.", "The empty d shell of Sr is projected on for the shares, and not for the counts.", "The d shell of Sr is wide enough to take in part of the neighbours' states, so its weight at the Fermi level can be too high."], "structure": {"cell": {"a": 4.411, "c": 9.808}, "sites": [["Sr", "2g", 0, 0.5, 0.2557], ["Rh", "1a", 0, 0, 0], ["Rh", "2g", 0, 0.5, 0.6143], ["Pd", "1b", 0.5, 0.5, 0], ["As", "1c", 0.5, 0.5, 0.5], ["As", "1d", 0, 0, 0.5], ["As", "2g", 0, 0.5, 0.8683]], "relaxed_in": "r²SCAN", "starting_structure": "a calculated one from the Alexandria database"}, "values": {"filled_shells": {"Rh 4d": {"electrons_per_atom": 8.4, "centre_eV": -2.68, "lower_mark_eV": -5.0, "upper_mark_eV": -0.9}, "Pd 4d": {"electrons_per_atom": 9.3, "centre_eV": -3.44, "lower_mark_eV": -5.1, "upper_mark_eV": -1.7}, "As 4s": {"electrons_per_atom": 1.7, "centre_eV": -11.69, "lower_mark_eV": -12.5, "upper_mark_eV": -6.8}, "As 4p": {"electrons_per_atom": 3.7, "centre_eV": -3.89, "lower_mark_eV": -5.8, "upper_mark_eV": -0.7}}, "states_at_the_fermi_level_per_eV_per_atom": 0.57, "mean_states_per_eV_per_atom_in_ranges_from_the_fermi_level": {"−1.5 to 0 eV": 0.63, "−0.3 to 0 eV": 0.6, "0 to 0.3 eV": 0.54, "0 to 1.5 eV": 0.4}, "shares_at_the_fermi_level_percent": {"Rh 4d": 41, "As 4p": 30, "Sr 4d": 12, "Pd 4d": 8, "As 4s": 4, "the rest": 5}, "states_at_the_fermi_level_per_eV_per_atom_of_its_element": {"Sr 4d": 0.34, "Rh 4d": 0.79, "Pd 4d": 0.45, "As 4s": 0.054, "As 4p": 0.43}}, "ground_state": {"method": "r²SCAN", "program": "our DFT code", "energy_above_hull_meV_per_atom": 47, "magnetic_order": "none"}, "notes_on_the_results": {"notes": ["Within 1.5 eV of the Fermi level the density of states, per eV and atom and averaged over about 0.1 eV, is highest (0.77) at −0.45 eV. Within 1.5 eV of the Fermi level it is lowest (0.24) at +1.20 eV."]}, "run_times": {"this_property": ["Our DFT code, r²SCAN single point with density of states, 2 runs (10 atoms, 256 k-points, 1,575-point k-mesh for the density of states): 34 s each on 16 vCPUs (AMD EPYC).", "Of these, the runs added for the analysis of the shells (methods run: r²SCAN) used 9.1 vCPU-minutes.", "Of these, the runs added for the analysis of the Fermi level (methods run: r²SCAN) used 9.1 vCPU-minutes.", "A calculation may also rest on runs that weren't added for it."]}}